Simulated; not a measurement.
{"formula": "RuIr3Cu2B3", "space_group": "Amm2", "property": "orbital make-up of the electronic states", "method": {"name": "r²SCAN, with Löwdin's projections of the states", "program": "our DFT code", "known_error": "In our tests on 61 crystals, our DFT code and VASP agreed within 0.05 eV on a centre and 1 point on a share nine times in ten, but another choice of orbitals often changes a share by 10 to 60% of itself, and typically moves a centre by 0.1 eV, or by 0.3 for an early metal's d and 0.7 for a metal's p."}, "notes": ["Our DFT code projects the states on free atoms' orbitals, made orthogonal by Löwdin's method, and our own script averages over energy, so counts and shares are approximate.", "A shell's centre is the mean energy of the middle 80% of its filled states, over all its element's atoms, and its marks are the means around their 10% and 90% points. Its count includes its share of the bonds, so a formally empty shell has one too.", "Energies are from the Fermi level, and states are counted down to −12 eV, or −17 for B 2p. A shell may have gaps between its marks, so its centre is a mean and needn't be a level. Weight in a distant band can pull a mark far out, and the centre too.", "Densities of states are of both spins, and are converged to about 5%, except beside narrow peaks and in dips. Those at the Fermi level are averaged over about 0.1 eV, so beside a steep edge they take in its tail.", "The rest of the states lies in shells that aren't named, such as most elements' outer s, or in no orbital, as between the atoms. Most metals' empty p shells aren't projected on, so their neighbours' counts and shares take in part of that weight.", "These states are calculated without spin–orbit coupling, which would split Ir 5d."], "caution": "The crystal's structure or ground state is in some doubt; see the notes after the results.", "structure": {"cell": {"a": 2.811, "b": 2.823, "c": 25.291}, "sites": [["Ru", "2a", 0, 0, 0], ["Ir", "2a", 0, 0, 0.3997], ["Ir", "2b", 0.5, 0, 0.0999], ["Ir", "2b", 0.5, 0, 0.7001], ["Cu", "2a", 0, 0, 0.2715], ["Cu", "2b", 0.5, 0, 0.8276], ["B", "2a", 0, 0, 0.164], ["B", "2b", 0.5, 0, 0.5371], ["B", "2b", 0.5, 0, 0.9335]], "relaxed_in": "r²SCAN", "starting_structure": "a calculated one, made by putting other elements into a structure from the Materials Project or the Crystallography Open Database and relaxing it with the learned potential PET-OMat"}, "values": {"filled_shells": {"Ru 4d": {"electrons_per_atom": 7.2, "centre_eV": -3.26, "lower_mark_eV": -7.0, "upper_mark_eV": -0.5}, "Ir 5d": {"electrons_per_atom": 7.9, "centre_eV": -3.76, "lower_mark_eV": -7.3, "upper_mark_eV": -0.9}, "Cu 3d": {"electrons_per_atom": 9.8, "centre_eV": -2.72, "lower_mark_eV": -4.3, "upper_mark_eV": -1.4}, "B 2p": {"electrons_per_atom": 2.4, "centre_eV": -4.95, "lower_mark_eV": -8.3, "upper_mark_eV": -1.8}}, "states_at_the_fermi_level_per_eV_per_atom": 0.43, "mean_states_per_eV_per_atom_in_ranges_from_the_fermi_level": {"−1.5 to 0 eV": 0.68, "−0.3 to 0 eV": 0.5, "0 to 0.3 eV": 0.34, "0 to 1.5 eV": 0.27}, "shares_at_the_fermi_level_percent": {"Ir 5d": 46, "Ru 4d": 29, "B 2p": 8, "Cu 3d": 8, "the rest": 9}, "states_at_the_fermi_level_per_eV_per_atom_of_its_element": {"Ru 4d": 1.12, "Ir 5d": 0.59, "Cu 3d": 0.15, "B 2p": 0.1}}, "ground_state": {"method": "r²SCAN", "program": "our DFT code", "energy_above_hull_meV_per_atom": 19, "magnetic_order": "ferromagnetic", "kind_of_order_is_decided_in_this_method": false}, "notes_on_the_results": {"notes": ["Within 1.5 eV of the Fermi level the density of states, per eV and atom and averaged over about 0.1 eV, is highest (1.13) at the lower end of that range. Within 1.5 eV of the Fermi level it is lowest (0.20) at +0.90 eV.", "The remaining notes are on the crystal's structure and ground state.", "The magnetic order is undecided, since the lowest states are too close to rank with confidence. DFT often gives a metal weak moments that the real one lacks, so this one's may not be real.", "The moments vanish in a run with spin–orbit coupling, so the magnetic order that is given may exist only without it."]}, "run_times": {"this_property": ["Our DFT code, r²SCAN single point with density of states (9 atoms, 13×13×13 k-mesh, 23×23×23 k-mesh for the density of states, spin-polarised): 4.8 min on 16 vCPUs (AMD EPYC)."]}}